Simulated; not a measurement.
{"material": "amorphous Al₅₅Hf₄₅ oxynitride with 46% N", "nominal_atomic_percent": {"Al": 22.89, "Hf": 18.73, "N": 26.85, "O": 31.52}, "how_its_cells_were_made": "The learned potential PET-MAD-S 1.6 cooled 6 melts of about 101 atoms (starting temperature 3600 to 4500 K) at 80 to 98 K/ps, with its pressure corrected to DFT's, to 45% of their starting temperature, and then to 300 K in a few ps. VASP, in r²SCAN+rVV10 without spin, then relaxed each glass's atoms and volume at 0 K. Springs kept the hot anions from pairing. So fast a quench leaves more disorder than a real glass has, and the composition may really crystallise or unmix.", "cell": "Number 4 of 6. One cell's values scatter about the glass's.", "atoms_in_the_cell": {"Al": 24, "Hf": 19, "N": 28, "O": 32}, "structure": {"method": "A learned potential's quench, last relaxed in r²SCAN+rVV10 by our DFT code.", "cubic_cell_side_angstrom": 10.669, "positions_angstrom": {"Al": [[1.72, 0.72, 5.14], [8.82, 8.05, 8.56], [4.33, 5.22, 8.26], [10.67, 9.91, 7.14], [1.62, 6.94, 4.54], [5.95, 4.22, 5.82], [8.85, 3.16, 6.38], [6.96, 9.87, 9.26], [6.06, 2.25, 8.12], [7.99, 4.62, 1.69], [2.52, 9.93, 3.02], [7.7, 9.74, 6.38], [7.55, 4.73, 8.54], [2.6, 7.88, 7.84], [6.87, 7.58, 1.38], [4.23, 10.61, 8.41], [1.4, 2.09, 2.58], [7.44, 2.2, 0.04], [3.55, 9.01, 5.68], [5.32, 6.91, 4.22], [9.03, 1.95, 3.14], [10.55, 9.84, 3.71], [0.98, 2.21, 7.9], [9.24, 5.93, 10.28]], "Hf": [[10.54, 6.25, 6.87], [3.58, 7.86, 0.29], [5.92, 7.28, 6.93], [5.47, 4.94, 0.1], [5.28, 10.56, 1.06], [2.8, 5.14, 2.48], [10.6, 4.32, 4.05], [1.71, 10.41, 10.29], [0.44, 7.62, 1.63], [5.04, 0.96, 5.12], [5.59, 2.94, 2.56], [8.33, 6.8, 4.28], [2.83, 3.79, 5.44], [9.18, 0.84, 8.84], [1.48, 5.59, 9.9], [7.2, 9.69, 3.53], [9.16, 10.09, 1.03], [0.04, 2.77, 0.35], [3.2, 2.88, 10.25]], "N": [[0.44, 9.6, 1.04], [7.14, 3.45, 7.12], [2.4, 8.61, 9.55], [9.18, 1.39, 0.22], [1.42, 3.44, 9.28], [2.22, 6.6, 1.05], [8.87, 6.11, 8.46], [5.2, 8.35, 5.4], [7.11, 1.13, 9.1], [7.14, 8.7, 7.78], [6.98, 9.47, 1.28], [3.35, 10.52, 4.68], [3.52, 5.21, 9.86], [7.58, 4.06, 10.37], [1.2, 0.51, 3.37], [1.89, 2.19, 6.27], [3.62, 6.18, 3.93], [3.5, 9.6, 1.46], [10.41, 2.95, 2.4], [0.64, 0.38, 8.54], [1.8, 1.81, 0.8], [6.72, 7.55, 3.16], [4.08, 3.77, 1.37], [6.6, 5.93, 5.41], [5.09, 2.98, 4.62], [8.73, 9.51, 9.7], [2.06, 3.48, 3.59], [8.93, 0.11, 3.11]], "O": [[2.21, 7.86, 6.0], [5.46, 6.98, 0.47], [1.46, 8.5, 3.44], [5.02, 1.07, 7.23], [5.01, 3.28, 9.14], [10.24, 8.25, 7.52], [9.03, 10.63, 7.01], [3.42, 9.53, 7.36], [4.12, 6.96, 7.77], [8.11, 6.39, 0.87], [1.49, 6.38, 8.09], [6.05, 5.67, 8.63], [0.88, 5.92, 3.11], [7.68, 2.81, 2.24], [9.5, 4.76, 5.95], [10.4, 4.75, 0.24], [5.82, 1.81, 0.76], [8.2, 8.69, 5.1], [9.83, 2.56, 7.74], [9.47, 8.26, 2.78], [10.54, 7.13, 10.42], [5.63, 0.57, 3.07], [6.26, 4.82, 2.06], [4.37, 4.47, 6.68], [3.38, 0.93, 9.56], [8.9, 5.18, 3.15], [0.47, 10.13, 5.5], [1.38, 5.22, 5.62], [9.23, 2.6, 4.76], [10.34, 7.03, 5.05], [5.24, 9.78, 9.7], [6.85, 0.18, 5.31]]}}, "density": {"method": "The volume that VASP's r²SCAN+rVV10 gave after the learned potential's quench.", "known_error": "It was 4% from the measured density (root mean square) in 45 oxide glasses and dense films.", "g_per_cm3": 6.76}, "thermal_conductivity": {"method": "Calculated by the harmonic theory of Allen and Feldman, in r²SCAN+rVV10 without spin, by our plane-wave PAW DFT code. That relaxed the cell's atoms again at its volume, to 0.003 eV/Å, and found its force constants by perturbation theory, at 500 eV and Γ. They were interpolated to 4×4×4 wavevectors, with the long-ranged forces of the Born charges. A mode's diffusivity sums its couplings to the others by the heat flux, and we gave that sum's delta function a Gaussian's standard deviation of 1.3 meV, which is four spacings of the lower half of the modes. The modes have Bose–Einstein statistics, and the structure is frozen at every temperature. Anharmonicity, the long free paths of sound waves, any electrons' heat and a film's interfaces are left out.", "known_error": "It usually reads low, and it failed its check on films. For about 55 bulk oxide glasses at room temperature, it gave a median 0.8 of the measured value, and 0.65 to 1.1 for eight in ten. About a quarter of those were measured as diffusivities, which we multiplied by our own heat capacities. For 19 oxide and nitride films the median was 0.8 too, but that range was 0.5 to 1.6, and it predicted the changes between one laboratory's films no better than assuming none. In–Zn and In–Ga–Zn oxides read 0.45 to 0.75, and no oxide of Hf or Zr could be checked. Other temperatures are nearly unchecked, and the cold values can be much lower still, as Si₃N₄'s was at 100 K.", "at_300_k_w_per_m_k": 0.837, "along_x_y_and_z_at_300_k_w_per_m_k": [0.824, 0.819, 0.867], "by_temperature_w_per_m_k": {"100 K": 0.359, "150 K": 0.526, "200 K": 0.659, "250 K": 0.761, "300 K": 0.837, "400 K": 0.935, "500 K": 0.992, "600 K": 1.03}}, "dielectric_response": {"method": "Perturbation theory in r²SCAN+rVV10 by our DFT code, on a shifted 2×2×2 mesh, with the ions' part from the harmonic modes at Γ. One soft mode can dominate that part in a cell.", "known_error": "These weren't themselves checked against measurements. In 356 oxide cells both constants were a median 2% above those of a method in VASP, whose static constant erred by about 25% against measured oxides. That one was 1.6 to 1.8 times too high for five of nine films with much La or Zr, and only 0.4 to 0.6 of the four highest measured constants, those of Nb₂O₅, SrTa₂O₆, LaLuO₃ and a bismuth borate.", "electronic_dielectric_constant": 4.68, "static_dielectric_constant": 16.3, "mean_born_charges_e": {"Al": 2.86, "Hf": 4.47, "N": -2.79, "O": -2.36}}, "run_times": ["r²SCAN+rVV10 relaxation, perturbation theory with a field and Allen–Feldman sums in our DFT code (103 atoms): 692 s on 16 vCPUs (AMD EPYC)."]}